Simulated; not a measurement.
{"formula": "CeHoH2I4", "space_group": "P-6m2", "property": "magnetic ground state among collinear orders", "method": {"name": "r²SCAN+rVV10", "program": "our DFT code", "known_error": "On compounds of Ce, Yb and the actinides in our tests, it told rightly whether a magnet has a net moment or is an antiferromagnet in 29 of 41, and gave moments to 30 of 43 that have no magnetic order. Its competing phases and elements may have used any of our builds. Put on one zero, their energies agreed within 0.13 meV per atom in nine of ten, but about one magnetic run in fifty ended in another state."}, "notes": ["The moments are spins alone, and a site's is that within a sphere whose radius is about 0.4 of its atom's shortest bond.", "Ho is calculated as trivalent, with its 4f electrons held in the core, so their moment and levels are left out. Its PAW file is pslibrary's, regenerated with an added f projector that was set by agreement with VASP.", "r²SCAN leaves the 4f electron of trivalent Ce at the Fermi level, which can make an insulator a metal. A partly filled 4f shell has several states in r²SCAN, and a calculation can end in one that is up to 0.1 eV per atom above the lowest.", "The ground state leaves out spin–orbit coupling, which may narrow its gap.", "Beside the open 4f shell of trivalent Ce, Eu or Yb, the gap in r²SCAN+rVV10 usually opens at the 4f levels, and was 4 to 8 times too narrow in our tests on five oxides.", "The moment on Ce is the spin alone, without the orbital moment, which opposes the spin and is usually larger."], "caution": "Some of these results are doubtful; see the notes after them.", "values": {"magnetic_order_without_the_4f_moments_of_Ho": "ferromagnetic", "kind_of_order_is_decided_in_this_method": false, "net_moment_without_the_4f_moments_of_Ho_μB_per_formula_unit": 1.0, "magnetisation_without_the_4f_moments_of_Ho_T": 0.053, "site_moments_without_the_4f_moments_of_Ho_μB": {"Ce": 0.93}, "with_spin_orbit": {"sizes_of_spin_moments_without_the_4f_moments_of_Ho_μB": {"Ce": 0.92}, "net_spin_moment_without_the_4f_moments_of_Ho_μB_per_formula_unit": 0.99}, "without_it_on_the_same_k_points": {"sizes_of_spin_moments_without_the_4f_moments_of_Ho_μB": {"Ce": 0.92}, "net_spin_moment_without_the_4f_moments_of_Ho_μB_per_formula_unit": 1.0}, "list_of_orders_from_another_structure_or_filling": [{"order": "spins opposed in 2/3 of the Ce–Ce pairs at 4.05 Å, 1/3 at 7.01 Å and all at 15.48 Å", "energy_meV_per_magnetic_atom": -241}, {"order": "spins opposed in 2/3 of the Ce–Ce pairs at 4.05 Å, 2/3 at 7.01 Å and none at 15.48 Å", "energy_meV_per_magnetic_atom": -106}, {"order": "spins opposed in 2/3 of the Ce–Ce pairs at 4.05 Å, 2/3 at 7.01 Å and all at 15.48 Å", "energy_meV_per_magnetic_atom": -2.5}, {"order": "spins opposed in none of the Ce–Ce pairs at 4.05 Å, none at 7.01 Å and all at 15.48 Å", "energy_meV_per_magnetic_atom": 0.0}, {"order": "parallel spins", "energy_meV_per_magnetic_atom": 0}]}, "structure": {"cell": {"a": 4.054, "c": 15.465}, "sites": [["Ce", "1a", 0, 0, 0], ["Ho", "1b", 0, 0, 0.5], ["H", "1c", "1/3", "2/3", 0], ["H", "1f", "2/3", "1/3", 0.5], ["I", "2h", "1/3", "2/3", 0.3666], ["I", "2i", "2/3", "1/3", 0.1425]], "relaxed_in": "r²SCAN+rVV10", "starting_structure": "a calculated one from the Open Quantum Materials Database"}, "ground_state": {"method": "r²SCAN+rVV10", "program": "our DFT code", "energy_above_hull_meV_per_atom": 11}, "notes_on_the_results": {"notes": ["The values with spin–orbit coupling rest on a further run, with no atom moved and the spins started along c. All the others leave it out. That run, and the one without it on the same k-points, are VASP's in r²SCAN, since our DFT code can't add it with our PAW files that hold 4f electrons in the core. VASP's hold them there too. A small change in Ce's spin doesn't show that the coupling matters little.", "By their coarse meshes of k-points, the list's energies can be several meV off.", "The magnetic order is undecided, since an order that lay near or below parallel spins in rougher runs has no final run on this structure. The values are for the lowest that has one.", "This is the lowest state found from nine collinear starts. The list's distances and energies, per Ce, are from rougher runs with fewer k-points, on the structure to which parallel spins first relaxed. With the two compared states relaxed and with the full k-points, the best other state (spins opposed in 2/3 of the pairs at 4.05 Å, 2/3 at 7.01 Å and none at 15.48 Å) lies 4.4 meV per Ce higher. The list leaves out the state without moments, which lies at +353. In the list, the state at 0.0 is a metal.", "Parallel spins gain 130 meV per Ce by a distortion that changes the crystal's symmetry, to which an opposed order led. Much of that gain may come from another filling of the f orbitals, and not from the atoms' moves.", "A distortion to a lower symmetry shifts atoms by up to 0.01 Å, which is averaged out in the structure that is given.", "Another order, which lay 2.5 meV per Ce below parallel spins in the rougher runs, has no final run on this state's structure. So their lead may be smaller.", "The list is from before parallel spins gained 130 meV per Ce, so its differences hold much of that gain, and aren't couplings of the spins.", "A further run in VASP shows that spin–orbit coupling may open, close or invert a gap in the ground state."]}}